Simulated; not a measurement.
{"formula": "Hf7ZrO16", "space_group": "I-4m2", "property": "core-level binding energy in X-ray photoemission", "of": {"line": "Zr 3d5/2"}, "method": {"name": "HSE06 without the valence electrons' spin–orbit coupling, with a core electron taken out of one atom in a supercell of 96 atoms, and the valence electrons relaxed (ΔSCF)", "program": "dft", "known_error": "In our tests without moments, this calculation in HSE06 put 15 measured lines of elements past Ti too low by 0.4 to 2.8 eV, so only differences between one element's crystals should be set against measurements."}, "notes": ["The hole leaves the supercell charged. The DFT code adds 0.42 eV for its periodic images, with the electrons' permittivity of 4.4 to 4.9 that it gives in r²SCAN.", "Counted from the valence band's top, an energy tells as much of that top as of the atom's charge, and a spectrum that is counted from the Fermi level would lie higher.", "The energies are the calculation's own, with no measured line to set their scale. In the supercell, the DFT code's search for a lower state of the electrons was off. Satellites, vibrations and surfaces are left out.", "The remaining notes are on the crystal's structure and ground state.", "The gap in r²SCAN is typically 20 to 30% too narrow, by our tests."], "structure": {"cell": {"a": 7.16, "c": 10.412}, "sites": [["Hf", "2a", 0, 0, 0], ["Hf", "4f", 0, 0.5, 0.0005], ["Hf", "8h", 0.2501, 0.7501, 0.25], ["Zr", "2b", 0, 0, 0.5], ["O", "8i", 0.2484, 0, 0.152], ["O", "8i", 0.2504, 0, 0.9021], ["O", "8i", 0.2503, 0, 0.6521], ["O", "8i", 0.2515, 0, 0.4013]], "relaxed_in": "r²SCAN", "starting_structure": "an ordered model of a disordered alloy, made by putting other elements into a structure from the Materials Project or the Crystallography Open Database and relaxing it with the learned potential PET-OMat"}, "values": {"binding_energy_from_the_valence_band_top_eV": 178.01, "counted_from": "the valence band's top"}, "ground_state": {"method": "r²SCAN", "program": "dft", "energy_above_hull_meV_per_atom": 45, "magnetic_order": "none"}, "notes_on_the_results": {"notes": ["The same calculation in plain r²SCAN gives 179.86 eV. Part of that difference is the core's own, and alike in all of the element's crystals."]}, "run_times": {"this_property": ["HSE06 single point (24 atoms, 16 k-points): 30 s on 16 vCPUs (AMD EPYC).", "r²SCAN DFPT permittivity and Born charges with their ground state (24 atoms, 75 k-points, further k-points of its own for the field's response): 19 s on 16 vCPUs (AMD EPYC).", "pydefect, image-charge correction: 1 s on 4 vCPUs (Intel Xeon).", "HSE06 ΔSCF core-level binding energy from a ground state and a spin-polarised core-hole run (96 atoms, 4 k-points): 24 min on 32 vCPUs (AMD EPYC).", "r²SCAN single point (24 atoms, 16 k-points): 13 s on 4 vCPUs (AMD EPYC).", "r²SCAN ΔSCF core-level binding energy from a ground state and a spin-polarised core-hole run (96 atoms, 4 k-points): 97 s on 16 vCPUs (AMD EPYC).", "Together these used 14 vCPU-hours."]}}